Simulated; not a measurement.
{"formula": "Zn4MnSe5", "space_group": "R3m", "property": "band gap and magnetic moments under pressure", "method": {"name": "r²SCAN, from cells of slightly less and more volume with the shape and atoms relaxed, at 0 K", "program": "dft", "known_error": "In our tests of r²SCAN on nine mostly stiff crystals without moments, the gap's dE/d ln V was on average 1.0 eV from the measured one and its dE/dP 7 meV per GPa, though a soft crystal's error per GPa can be many times that, and those tests say nothing of a magnet's slopes."}, "notes": ["The remaining notes are on the crystal's structure and ground state.", "r²SCAN can choose the wrong magnetic order, or give one to a crystal that really has none."], "caution": "The crystal's structure or ground state is in some doubt; see the notes after the results.", "structure": {"cell": {"a": 4.022, "c": 49.624}, "sites": [["Zn", "3a", 0, 0, 0], ["Zn", "3a", 0, 0, 0.1972], ["Zn", "3a", 0, 0, 0.399], ["Zn", "3a", 0, 0, 0.7981], ["Mn", "3a", 0, 0, 0.5983], ["Se", "3a", 0, 0, 0.1477], ["Se", "3a", 0, 0, 0.3496], ["Se", "3a", 0, 0, 0.5471], ["Se", "3a", 0, 0, 0.7487], ["Se", "3a", 0, 0, 0.9505]], "relaxed_in": "r²SCAN", "starting_structure": "a calculated one from the Alexandria database"}, "values": {"gap_slope_with_pressure_meV_per_GPa": 61.3, "gap_slope_with_log_volume_eV": -3.82, "least_direct_gap_slope_with_log_volume_eV": -3.82, "log_moment_slope_with_log_volume": 0.16, "hydrostatic_bulk_modulus_GPa": 62.3}, "ground_state": {"method": "r²SCAN", "program": "dft", "energy_above_hull_meV_per_atom": 6, "band_gap_eV": 1.86, "magnetic_order": "antiferromagnetic"}, "notes_on_the_results": {"notes": ["With 2% less and more volume (steps of 0.02 in ln V), and the shape and atoms relaxed, in the same magnetic order, the pressure changes by +1.30 and −1.19 GPa, which is a bulk modulus of 62.3 GPa. Each 1% of volume changes a by 0.34% and c by 0.31%.", "The r²SCAN gap changes by +77 meV when squeezed and by −76 meV when stretched, so dE/d ln V is −3.82 eV and dE/dP is 61.3 meV per GPa.", "The gap stays direct, so the least direct gap has nearly the same slope.", "The integral of the spin density's size, which is 0.48 μB per atom, changes by −0.33% when squeezed and by +0.31% when stretched, so d ln m/d ln V is 0.16.", "The remaining notes are on the crystal's structure and ground state.", "A non-collinear magnetic order, of which none was calculated, is likely to be lower.", "In its magnetic order, a distortion shifts atoms by up to 0.02 Å, which is averaged out in the structure that is given.", "Without a U, the gap in r²SCAN of a compound with moments on an open d shell can be several times too narrow."]}, "run_times": {"this_property": ["r²SCAN relaxation in a fixed cell, 7 runs (40 atoms, 48 k-points, spin-polarised): from 67 s (2 steps) to 3.2 min (4 steps) on 16 vCPUs, summing to 15 min.", "r²SCAN single point with band energies, 3 runs (40 atoms, 48 k-points, bands at 36 k-points, spin-polarised): 83 s to 3.7 min each on 16 vCPUs, summing to 8.0 min.", "Together these used 6.1 vCPU-hours."]}}